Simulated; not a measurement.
{"formula": "La2Sn5", "space_group": "Cmmm", "property": "surface energy and work function", "of": {"face": "(0 0 1)", "terminations": ["7 Sn, with La4Sn3 at 2.36 Å beneath it as cut", "La4Sn3, with 7 Sn at 2.36 Å beneath it as cut"]}, "method": {"name": "r²SCAN on a slab", "program": "dft", "known_error": "In our r²SCAN tests, work functions were 0.2 eV too low on average and up to 0.7 (37 faces of 16 crystals), and five elements' mean surface energies within 21% of measurement; compounds' are untested."}, "notes": ["The surface stress is rough: in our test on one face of a metal, it went from 0.8 to 1.9 N/m with the mesh and the thickness.", "The cut breaks 18.9 La–Sn (3.31 to 3.61 Å) and 11.8 Sn–Sn (3.29 to 3.55 Å) bonds per nm², for the two new faces together.", "The slab's two sides differ, so its energy and stress are their means, and any pair of numbers is in the order of the terminations.", "The slab is bare and stoichiometric. A learned potential (PET-OMat) chose its cut and starting positions, from which r²SCAN relaxed it, with its middle held. A reconstruction may have been missed, and no other thickness was tried.", "The values leave out spin–orbit coupling."], "caution": "The crystal's structure or ground state is in some doubt; see the notes after the results.", "structure": {"cell": {"a": 4.64, "b": 36.477, "c": 4.716}, "sites": [["La", "4i", 0, 0.2985, 0], ["La", "4i", 0, 0.4326, 0], ["Sn", "2a", 0, 0, 0], ["Sn", "2c", 0.5, 0, 0.5], ["Sn", "4i", 0, 0.1358, 0], ["Sn", "4j", 0, 0.0729, 0.5], ["Sn", "4j", 0, 0.2234, 0.5], ["Sn", "4j", 0, 0.3638, 0.5]], "relaxed_in": "r²SCAN", "starting_structure": "a measured one from the Crystallography Open Database", "slab": {"atoms": 42, "thickness_A": 14.1, "surface_cell": {"a": 4.64, "b": 18.39, "gamma": 97.2}}}, "values": {"mean_surface_energy_J_per_m2": 0.86, "work_function_eV": [4.5, 3.09], "mean_tensile_surface_stress_averaged_over_directions_N_per_m": 1.0, "outer_atoms_move_out_from_slab_middle_A": [{"Sn": {"least": -0.08, "greatest": 0.3}}, {"La": -0.15, "Sn": -0.04}]}, "ground_state": {"method": "r²SCAN", "program": "dft", "energy_above_hull_meV_per_atom": 0, "magnetic_order": "none"}, "notes_on_the_results": {"notes": ["The remaining notes are on the crystal's structure and ground state.", "Learned potentials relaxed some other structures of this formula and put them higher, and DFT didn't calculate them, so one may still be lower."]}, "run_times": {"this_property": ["The learned potential PET-OMat, first guess at the structure, which DFT may not use (14 atoms): 9 s on 4 vCPUs (AMD EPYC).", "The learned potential PET-OMat, screening and relaxations of candidate slabs, 3 runs (at most 112 atoms): from 37 s (1 face) to 4.3 min (15 faces) on 16 vCPUs, summing to 5.6 min.", "r²SCAN relaxation in a fixed cell, 3 runs (cell with vacuum): from 23 s (14 atoms, 64 k-points, 5 steps) to 2.5 min (56 atoms, 12 k-points, 6 steps) on 16 vCPUs (AMD EPYC), summing to 4.5 min.", "r²SCAN single point, 6 runs: from 25 s (14 atoms, 144 k-points, cell with vacuum) to 2.3 min (56 atoms, 27 k-points, cell with vacuum) on 16 vCPUs (AMD EPYC), summing to 6.8 min.", "Together these used 4.5 vCPU-hours.", "These runs were for 3 cuts of its faces together."]}}